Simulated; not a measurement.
{"formula": "ZnGeP2", "space_group": "P-4m2", "property": "refractive index and optical absorption", "method": {"name": "r²SCAN by independent particles, moved to HSE06's gap, without excitons, local fields, phonons or spin–orbit coupling", "program": "dft", "known_error": "In our tests on 54 crystals with direct gaps over 1.2 eV, it missed the refractive index measured below the gap by 3% on average, while Abbe numbers were about a quarter too high, and absorption near the edge was often only half the measured."}, "caution": "Some of these results are doubtful; see the notes after them.", "structure": {"cell": {"a": 3.806, "c": 5.483}, "sites": [["Zn", "1a", 0, 0, 0], ["Ge", "1c", 0.5, 0.5, 0.5], ["P", "2g", 0, 0.5, 0.247]], "relaxed_in": "r²SCAN", "starting_structure": "a calculated one from the Materials Project"}, "values": {"refractive_index_at_long_wavelengths": 3.18, "electronic_permittivity": 10.1, "refractive_index_at_589_nm": 3.57, "refractive_index_at_589_nm_by_polarisation": {"across c": 3.55, "along c": 3.6}, "birefringence_at_long_wavelengths": 0.07, "birefringence_at_589_nm": 0.049, "abbe_number": null, "onset_of_direct_absorption_at_1_per_μm_eV": 1.25, "onset_above_band_gap_eV": 0.32, "onset_of_direct_absorption_at_10_per_μm_eV": 2.19, "direct_absorption_at_589_nm_per_μm": 7.5, "efficiency_of_an_ideal_solar_cell_0.5_μm_thick_by_direct_absorption_percent": 22.7}, "measured": ["Measured on ZnGeP2 (chalcopyrite, I-42d): electronic permittivity 10.07.", "Measured on ZnGeP2 (I-42d): refractive index 3.14 (at 2300 nm).", "Measured on ZnGeP2 (I-42d): refractive index 3.3357 (at 800 nm, in the basal plane, prism).", "Measured on ZnGeP2 (chalcopyrite, I-42d): refractive index 3.11 (single crystal, at 10600 nm, along c).", "Measured on ZnGeP2 (chalcopyrite, I-42d): refractive index 3.09.", "Measured on ZnGeP2 (I-42d): refractive index 3.149 (at 2000 nm, in the basal plane).", "Measured on ZnGeP2 (I-42d): refractive index 3.11 (single crystal, at 10600 nm, along c, 293 K).", "Measured on ZnGeP2 (chalcopyrite, I-42d): refractive index 3.1 (mid-infrared).", "Measured on ZnGeP2 (I-42d): refractive index 3.23 (single crystal, at 1060 nm, in the basal plane, 293 K).", "Measured on ZnGeP2 (I-42d): size of the birefringence 0.039 (single crystal, positive (ne > no)).", "Measured on ZnGeP2 (chalcopyrite, I-42d): size of the birefringence 0.04 (approximate)."], "ground_state": {"method": "r²SCAN", "program": "dft", "energy_above_hull_meV_per_atom": 28, "magnetic_order": "none"}, "notes_on_the_results": {"notes": ["Every transition is moved up by 0.49 eV, which makes the least direct gap 1.12 eV, as in HSE06. The band gap in HSE06 is 0.93 eV, and without phonons nothing is absorbed between the two.", "The transition across r²SCAN's least direct gap, at Γ, is allowed: its Kane energy 2|p|²/m is 2.44 eV, as a mean over polarisations (3.7 across c and 0.00 along c). That is summed over the 2 transitions within about 0.03 eV of the lowest.", "Some polarisation reaches 1 per μm at 1.17 eV, and at 1.39 eV all of them do, a spread of 0.22 eV. By axis, it is first reached at 1.17 eV across c and 1.39 eV along c.", "Up to 8 eV, the mean ε₂, smoothed, has a peak of 24 at 5.0 eV.", "Light of 589 nm lies above the direct gap, so the index there is the real part of a complex one, which we haven't tested and which can change fast with the wavelength. The mean index rises by 0.0395 from 656 to 486 nm, for an Abbe number of 65.0, which doesn't count, since the crystal absorbs at or near those wavelengths.", "Sunlight (AM1.5G) offers 51.7 mA/cm² above the band gap of 0.93 eV, of which a film 500 nm thick on a mirror, with no reflection at its front, absorbs 38.7 by direct transitions. With only the radiative loss of a perfect absorber with that gap, a film's efficiency would be 22.7%.", "The onsets share the error of HSE06's gap. In our tests on 27 semiconductors to which it gave under 1 eV, HSE06 missed the measured gap by 0.2 eV on average.", "The remaining notes are on the crystal's structure and ground state.", "The crystal lies 28 meV per atom above another structure of this formula, a measured one (COD 2310649) in space group I-42d.", "In r²SCAN, a gap as narrow as this crystal's is often half the real one, or less."]}, "run_times": {"this_property": ["HSE06 single point with band energies (4 atoms, 245 k-points, bands at 2 k-points): 13 s on 16 vCPUs (AMD EPYC).", "r²SCAN single point with independent-particle optics, 2 runs (4 atoms, 392 k-points): 5 s (1 k-point for the optics, 7 empty bands) and 45 s (17 empty bands) on 4 vCPUs (AMD EPYC).", "Together these used 6.8 vCPU-minutes."]}}